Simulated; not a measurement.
{"series": "surface segregation, as its sublattice changes (dopant: B; crystal: 4H-SiC; face: (11-20); cover: H)", "what_changes": "its sublattice", "about": "These values are gathered from the members' own records, and the series may have further members that aren't given here. A pair of members is compared in the methods that have both. The methods disagree on it if two put it in opposite orders, each by more than any stated margin, and it's otherwise too close to tell if one is within that margin. Signs are counted likewise. A percentage is null where the mean size is within the margin. Agreement between methods doesn't show that they're right.", "quantities": [{"quantity": "the segregation energy from a deep layer to the lowest site in the outermost layer of the atoms that it replaces, with any cover left in place, in eV", "methods_and_checks": ["Plane-wave PAW DFT on slabs in the DFT code, with no zero-point terms. The structures were relaxed with r²SCAN+rVV10, and any other method is a single point on those. This sort of step missed our check against measurements. Against 6 measured segregation enthalpies on Si(001) and Ge(001), r²SCAN+rVV10 was off by 0.29 eV on average (53% of their mean size), and too low in 4. On the same structures the error was 0.30 eV (53%) in HSE06-D3(BJ), 0.26 eV (47%) in rev-vdW-DF2, 0.28 eV (51%) in RPBE. Of 9 differences over 0.3 eV between those cases, r²SCAN+rVV10 had the right sign in 8, and was off by 0.39 eV (72%) on average. The references are all one laboratory's, from growth that may not have reached equilibrium, and no compound was checked. RPBE has no dispersion term, so can put a state that dispersion binds, as it does a large adsorbed molecule, far too high. The methods' agreement is therefore also counted without it. "], "members": [{"member": "C sites", "r²SCAN+rVV10": -0.26, "HSE06-D3(BJ)": -0.3, "rev-vdW-DF2": -0.17, "RPBE": -0.11}, {"member": "Si sites", "note": "Its own record lists a doubt. The program warned of one of its states in HSE06-D3(BJ).", "r²SCAN+rVV10": -0.74, "HSE06-D3(BJ)": -1.02, "rev-vdW-DF2": -0.61, "RPBE": -0.61}], "agreement": {"margin": 0.03, "all methods but RPBE": {"on_each_member's_sign": {"agree": 2, "disagree": 0}, "on_each_pair's_order": {"agree": 1, "disagree": 0}}, "all methods": {"on_each_member's_sign": {"agree": 2, "disagree": 0}, "on_each_pair's_order": {"agree": 1, "disagree": 0}}, "HSE06-D3(BJ) against r²SCAN+rVV10": {"on_each_member's_sign": {"agree": 2, "disagree": 0}, "on_each_pair's_order": {"agree": 1, "disagree": 0}, "mean_difference": -0.16, "mean_absolute_difference_as_percent_of_the_mean_size": 32.0, "mean_absolute_difference_in_changes_between_members_as_percent_of_their_mean_size": 50.0}, "rev-vdW-DF2 against r²SCAN+rVV10": {"on_each_member's_sign": {"agree": 2, "disagree": 0}, "on_each_pair's_order": {"agree": 1, "disagree": 0}, "mean_difference": 0.11, "mean_absolute_difference_as_percent_of_the_mean_size": 22.0, "mean_absolute_difference_in_changes_between_members_as_percent_of_their_mean_size": 8.3}, "RPBE against r²SCAN+rVV10": {"on_each_member's_sign": {"agree": 2, "disagree": 0}, "on_each_pair's_order": {"agree": 1, "disagree": 0}, "mean_difference": 0.14, "mean_absolute_difference_as_percent_of_the_mean_size": 28.0, "mean_absolute_difference_in_changes_between_members_as_percent_of_their_mean_size": 4.2}}}, {"quantity": "the segregation energy from a deep layer to the lowest site in the second outermost layer of the atoms that it replaces, with any cover left in place, in eV", "methods_and_checks": ["Plane-wave PAW DFT on slabs in the DFT code, with no zero-point terms. The structures were relaxed with r²SCAN+rVV10, and any other method is a single point on those. This sort of step missed our check against measurements. Against 6 measured segregation enthalpies on Si(001) and Ge(001), r²SCAN+rVV10 was off by 0.29 eV on average (53% of their mean size), and too low in 4. On the same structures the error was 0.30 eV (53%) in HSE06-D3(BJ), 0.26 eV (47%) in rev-vdW-DF2, 0.28 eV (51%) in RPBE. Of 9 differences over 0.3 eV between those cases, r²SCAN+rVV10 had the right sign in 8, and was off by 0.39 eV (72%) on average. The references are all one laboratory's, from growth that may not have reached equilibrium, and no compound was checked. RPBE has no dispersion term, so can put a state that dispersion binds, as it does a large adsorbed molecule, far too high. The methods' agreement is therefore also counted without it. "], "members": [{"member": "C sites", "r²SCAN+rVV10": -0.05, "HSE06-D3(BJ)": -0.09, "rev-vdW-DF2": -0.01, "RPBE": -0.01}, {"member": "Si sites", "note": "Its own record lists a doubt. The program warned of one of its states in HSE06-D3(BJ).", "r²SCAN+rVV10": -0.16, "HSE06-D3(BJ)": -0.48, "rev-vdW-DF2": 0.04, "RPBE": 0.05}], "agreement": {"margin": 0.03, "all methods but RPBE": {"on_each_member's_sign": {"agree": 0, "disagree": 1, "too_close_to_tell": 1}, "on_each_pair's_order": {"agree": 0, "disagree": 1}}, "all methods": {"on_each_member's_sign": {"agree": 0, "disagree": 1, "too_close_to_tell": 1}, "on_each_pair's_order": {"agree": 0, "disagree": 1}}, "HSE06-D3(BJ) against r²SCAN+rVV10": {"on_each_member's_sign": {"agree": 2, "disagree": 0}, "on_each_pair's_order": {"agree": 1, "disagree": 0}, "mean_difference": -0.18, "mean_absolute_difference_as_percent_of_the_mean_size": 171.4, "mean_absolute_difference_in_changes_between_members_as_percent_of_their_mean_size": 254.5}, "rev-vdW-DF2 against r²SCAN+rVV10": {"on_each_member's_sign": {"agree": 0, "disagree": 1, "too_close_to_tell": 1}, "on_each_pair's_order": {"agree": 0, "disagree": 1}, "mean_difference": 0.12, "mean_absolute_difference_as_percent_of_the_mean_size": 114.3, "mean_absolute_difference_in_changes_between_members_as_percent_of_their_mean_size": 145.5}, "RPBE against r²SCAN+rVV10": {"on_each_member's_sign": {"agree": 0, "disagree": 1, "too_close_to_tell": 1}, "on_each_pair's_order": {"agree": 0, "disagree": 1}, "mean_difference": 0.125, "mean_absolute_difference_as_percent_of_the_mean_size": 119.0, "mean_absolute_difference_in_changes_between_members_as_percent_of_their_mean_size": 154.5}}}, {"quantity": "the segregation energy from a deep layer to a bare top site, whose covering atom goes to the gas as half a molecule, in eV", "methods_and_checks": ["Plane-wave PAW DFT on slabs in the DFT code, with no zero-point terms. The structures were relaxed with r²SCAN+rVV10, and any other method is a single point on those. This sort of step missed our check against measurements. Against 6 measured segregation enthalpies on Si(001) and Ge(001), r²SCAN+rVV10 was off by 0.29 eV on average (53% of their mean size), and too low in 4. On the same structures the error was 0.30 eV (53%) in HSE06-D3(BJ), 0.26 eV (47%) in rev-vdW-DF2, 0.28 eV (51%) in RPBE. Of 9 differences over 0.3 eV between those cases, r²SCAN+rVV10 had the right sign in 8, and was off by 0.39 eV (72%) on average. The references are all one laboratory's, from growth that may not have reached equilibrium, and no compound was checked. RPBE has no dispersion term, so can put a state that dispersion binds, as it does a large adsorbed molecule, far too high. The methods' agreement is therefore also counted without it. "], "members": [{"member": "C sites", "r²SCAN+rVV10": 0.27, "HSE06-D3(BJ)": 0.17, "rev-vdW-DF2": 0.27, "RPBE": 0.26}, {"member": "Si sites", "note": "Its own record lists a doubt. The program warned of one of its states in HSE06-D3(BJ).", "r²SCAN+rVV10": -2.05, "HSE06-D3(BJ)": -2.54, "rev-vdW-DF2": -1.83, "RPBE": -1.99}], "agreement": {"margin": 0.03, "all methods but RPBE": {"on_each_member's_sign": {"agree": 2, "disagree": 0}, "on_each_pair's_order": {"agree": 1, "disagree": 0}}, "all methods": {"on_each_member's_sign": {"agree": 2, "disagree": 0}, "on_each_pair's_order": {"agree": 1, "disagree": 0}}, "HSE06-D3(BJ) against r²SCAN+rVV10": {"on_each_member's_sign": {"agree": 2, "disagree": 0}, "on_each_pair's_order": {"agree": 1, "disagree": 0}, "mean_difference": -0.295, "mean_absolute_difference_as_percent_of_the_mean_size": 25.4, "mean_absolute_difference_in_changes_between_members_as_percent_of_their_mean_size": 16.8}, "rev-vdW-DF2 against r²SCAN+rVV10": {"on_each_member's_sign": {"agree": 2, "disagree": 0}, "on_each_pair's_order": {"agree": 1, "disagree": 0}, "mean_difference": 0.11, "mean_absolute_difference_as_percent_of_the_mean_size": 9.5, "mean_absolute_difference_in_changes_between_members_as_percent_of_their_mean_size": 9.5}, "RPBE against r²SCAN+rVV10": {"on_each_member's_sign": {"agree": 2, "disagree": 0}, "on_each_pair's_order": {"agree": 1, "disagree": 0}, "mean_difference": 0.025, "mean_absolute_difference_as_percent_of_the_mean_size": 3.0, "mean_absolute_difference_in_changes_between_members_as_percent_of_their_mean_size": 3.0}}}]}